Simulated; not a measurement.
{"formula": "Pt5Se4", "space_group": "P2_1/c", "property": "relaxed structure and ground state", "method": {"name": "PBE+D3", "program": "dft", "in_general": "The crystal is relaxed with density functional theory in a plane-wave PAW code, using PBE+D3, with spin. That is PBE, a GGA functional, with the D3(BJ) correction for dispersion forces. DFT starts from a learned potential's guess (PET-MAD or PET-OMat) where that lies near the starting structure, and from the starting structure too where the guess goes far. A few collinear magnetic orders are tried wherever a moment survives, and the relaxation keeps the starting symmetry unless such an order lowers it. All this is at 0 K, for perfectly ordered crystals, without zero-point energy, spin–orbit coupling or a Hubbard U."}, "structure": {"cell": {"a": 6.618, "b": 4.62, "c": 11.135, "beta": 101.48}, "sites": [["Pt", "2a", 0, 0, 0], ["Pt", "4e", 0.2232, 0.1626, 0.6748], ["Pt", "4e", 0.3316, 0.6676, 0.0022], ["Se", "4e", 0.0892, 0.1353, 0.3612], ["Se", "4e", 0.4852, 0.5388, 0.3554]], "relaxed_in": "PBE+D3", "starting_structure": "a measured one from the Crystallography Open Database", "before_relaxation": {"space_group": "P2_1/c", "cell": {"a": 6.577, "b": 4.61, "c": 11.122, "beta": 101.59}, "sites": [["Pt", "2a", 0, 0, 0], ["Pt", "4e", 0.223, 0.163, 0.674], ["Pt", "4e", 0.331, 0.67, 0.003], ["Se", "4e", 0.089, 0.132, 0.364], ["Se", "4e", 0.491, 0.532, 0.359]]}}, "values": {"volume_Å3_per_atom": 18.53, "density_g_per_cm3": 12.85, "formation_energy_eV_per_atom": -0.291, "band_gap_eV": 0.0, "magnetic_order": "none"}, "measured": ["Measured at an unlisted temperature: a = 6.577 Å, b = 4.610 Å, c = 11.122 Å and β = 101.59° (Matković and Schubert, Journal of the Less Common Metals, 1977; COD 9012387). The relaxed volume is 1.0% larger. In the measured cell, the relaxed fractional coordinates put every atom within 0.06 Å of its measured place."], "notes_on_the_results": {"notes": ["Relaxed Pt₅Se₄: space group P2_1/c, 18 atoms in the primitive cell, 18.53 Å³ per atom, 12.85 g/cm³", "Neighbours: Pt1 has 2 Se at 2.44 Å and 4 Pt (2 at 2.67 and 2 at 2.69 Å). Pt2 has 4 Se (2 at 2.45, 1 at 2.55 and 1 at 2.59 Å) and 2 Pt at 2.66 and 2.69 Å [PtSe₄, with angles of 78 to 163°; 1 more Se at 3.43 Å]. Pt3 has 3 Se (1 at 2.45, 1 at 2.48 and 1 at 2.49 Å) and 3 Pt (1 at 2.66, 1 at 2.67 and 1 at 2.72 Å). Se1 has 4 Pt (1 at 2.44, 2 at 2.45 and 1 at 2.59 Å). Se2 has 4 Pt at 2.45 to 2.55 Å.", "Formation energy: −0.291 eV per atom, from fcc Pt (space group Fm-3m) and trigonal Se (space group P3_121).", "Magnetism: no moments. No lower state came from starting with parallel spins.", "Band gap (PBE+D3): none, so it is a metal. The density of states at the Fermi level, averaged over about 0.1 eV, is 0.32 per eV per atom."]}, "run_times": {"this_calculation": ["PBE+D3 single point, 2 runs (18 atoms): 12 s (108 k-points, light settings) and 19 s (32 k-points, spin-polarised) on 4 vCPUs (AMD EPYC).", "PBE+D3 single point, 3 runs (18 atoms): from 10 s to 28 s (both of those: 108 k-points, spin-polarised, light settings) on 16 vCPUs, summing to 54 s.", "PBE+D3 relaxation (18 atoms, 120 k-points, 5 steps): 35 s on 16 vCPUs (Intel Xeon).", "PBE+D3 single point with band energies (18 atoms, 144 k-points, bands at 213 k-points): 32 s on 16 vCPUs (AMD EPYC).", "s-dftd3, D3 dispersion energies at several volumes (18 atoms): 1 s on 4 vCPUs (AMD EPYC).", "Together these used 34 vCPU-minutes."]}}